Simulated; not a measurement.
{"formula": "YCuSeS", "space_group": "P3m1", "property": "Raman spectrum", "method": {"name": "harmonic modes at Γ, from force constants, Born charges and Raman tensors by perturbation theory in r²SCAN, with Placzek's formula for a powder's areas at 532 nm and 300 K, off resonance", "program": "The DFT code, with our own scripts for the modes, their symmetries and their areas", "known_error": "In our tests on 40 insulators, half of 110 measured Raman lines were met within 1.4%, and nine in ten within 7%; the line of largest area was the one that is measured strongest in 8 of 10 crystals (whose spectra we took from memory), and no efficiency was set against a measured one."}, "notes": ["Strongest means of largest area. Widths aren't calculated, and a narrow line may stand taller.", "Only a few kinds of bond are examined in naming a mode's motion, so it may also stretch others.", "Copper's filled 3d levels lie too high in r²SCAN, which often makes the gap far too narrow, so the electrons' response may be several times too large.", "Stability away from Γ wasn't calculated.", "The remaining notes are on the crystal's structure and ground state.", "r²SCAN puts Cu's and Ag's filled d levels too high, so such a compound's gap is typically 0.6 to 1.1 eV too narrow, and can close."], "caution": "Some of these results are doubtful; see the notes after them.", "values": {"lines_allowed_by_symmetry": 6, "strongest_line_cm-1": 85, "strongest_line_percent_of_area": 26, "strongest_line_efficiency_1e-9_per_cm_per_sr": 1500, "total_efficiency_1e-9_per_cm_per_sr": 5900, "lines": [{"frequency_cm-1": 85, "symmetry": "E", "area_percent_of_strongest": 100, "kinetic_energy_and_motion": "Cu 50%, Y 36%"}, {"frequency_cm-1": 139, "symmetry": "A1", "area_percent_of_strongest": 55, "kinetic_energy_and_motion": "Cu 63%, Se 34%"}, {"frequency_cm-1": 164, "symmetry": "E", "area_percent_of_strongest": 61, "kinetic_energy_and_motion": "Se 64%, Cu 25%"}, {"frequency_cm-1": 190, "symmetry": "A1", "area_percent_of_strongest": 85, "kinetic_energy_and_motion": "Y 57%, Se 35%"}, {"frequency_cm-1": 227, "symmetry": "E", "area_percent_of_strongest": 16, "kinetic_energy_and_motion": "S 78%, Y 20%"}, {"frequency_cm-1": 321, "symmetry": "A1", "area_percent_of_strongest": 72, "kinetic_energy_and_motion": "S 87%; stretches Cu–S"}], "optical_modes_by_where_symmetry_allows_them": {"Raman and infrared": "3A1 + 3E"}, "mean_electronic_permittivity": 8.09}, "structure": {"cell": {"a": 4.033, "c": 6.194}, "sites": [["Y", "1a", 0, 0, 0], ["Cu", "1b", "1/3", "2/3", 0.413], ["Se", "1c", "2/3", "1/3", 0.2867], ["S", "1b", "1/3", "2/3", 0.7812]], "relaxed_in": "r²SCAN", "starting_structure": "a calculated one, made by putting other elements into a structure from the Materials Project or the Crystallography Open Database and relaxing it with the learned potential PET-OMat"}, "ground_state": {"method": "r²SCAN", "program": "dft", "energy_above_hull_meV_per_atom": 3, "magnetic_order": "none"}, "notes_on_the_results": {"notes": ["The line at 190 cm⁻¹ is 85% as strong as the strongest, so a small error could make them change places.", "With a least direct gap of only 2.04 eV in r²SCAN, the Raman strengths are rough, and in our test a gap of 1.2 eV gave ZnO the wrong strongest line. They grow fast as a gap narrows, so any error in the gap shows in them, and a laser of 2.33 eV that is near the real gap, or above it, gives other strengths, by resonance.", "Polar modes are given at their transverse frequencies, with only the Raman area that is scattered within about 15 cm⁻¹ of those. Their longitudinal and oblique waves scatter at other frequencies, up to 345 cm⁻¹, and are left out of the lines, the total and the shares."]}, "run_times": {"this_property": ["r²SCAN DFPT Γ-point phonons, permittivity and Born charges with their ground state (4 atoms, 240 k-points, further k-points of its own for the field's response): 62 s on 4 vCPUs (Intel Xeon).", "r²SCAN DFPT Raman tensors and χ⁽²⁾ with their ground state (4 atoms, 144 k-points, 1,152-point k-mesh for the density and further k-points of its own for the field's response): 3.0 min on 16 vCPUs (Intel Xeon).", "Together these used 52 vCPU-minutes."]}}